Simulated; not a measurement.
{"subject": "Segregation of Sn to the coincidence interface of Rh(111) with Si-terminated 3C-SiC(111)", "series": ["Guests at the coincidence interface of Rh(111) with Si-terminated 3C-SiC(111), in which the guest changes", "Sn at the interfaces of Rh (fcc), in which the other material or the faces that meet changes"], "method": "Plane-wave PAW r²SCAN, at a cutoff of 450 eV, with no spin–orbit coupling, zero-point energy or entropy. The periodic cell has 156 sites and one guest for every 0.75 nm² of the interface, 9.3 Å from its images. Its size is fixed, and its second interface, whose atoms are held, is 15.2 Å away across the Rh. The learned potential PET-MAD proposed forms at the interface from 19 starts. r²SCAN relaxed 4 of those forms, mostly the likeliest to be lowest. The perfect crystal, in a cell of 108 sites, was searched likewise. The starts had the guest both on sites and in holes, and an atom that it replaces goes to the perfect crystal. A guest beside a vacancy wasn't tried, and a large one may lie lower there. Nor was it tried on the sites of the SiC or inside that, where it may lie lower. Relaxations ran to 0.015 eV/Å, looser than the program's default, on 6 k-points with a Gaussian smearing of 0.25 eV. Each energy is a single point on 33 k-points, at a smearing of 0.15 eV, with a search for lower electronic states, extrapolated to no smearing. In those the program solves a few k-points and interpolates to the rest, which isn't its default, and the search's trials take a coarser mesh. The other cells' meshes are about as dense. The other methods are such single points on r²SCAN's lowest structures, scaled to their own volume of Rh: PBEsol (390 eV, lengths × 0.9943) and RPBE (390 eV, lengths × 1.0142). Neighbours are an element's atoms up to 1.25 times as far as its nearest. A segregation energy is a form's energy less that of the guest's lowest form in the perfect crystal, so a negative one means that the interface binds it. Whether the guest would dissolve or precipitate isn't tested.", "known_errors": "In our tests on 6 cases at interfaces, twice the area moved the lowest segregation energy by 0.04 eV on average (8% of the mean size, and at most 0.11 eV), and the change in the work of separation by 0.07 eV on average (8% of the mean size, and at most 0.18 eV). Harder searches on other potentials found a form over 0.05 eV lower, in the bulk or at the interface, in none of 20 random cases, and on the faces in 4 of 20. None of those tests had a compound wire or SiO2. ", "lab_check": "Too few measurements could be compared to pass or fail our segregation energies at interfaces. Against the only one, a loosely measured enthalpy at Al's interface with Al₂O₃, r²SCAN bound the guest too weakly, by 57% of the measured size.", "clean_interface": {"method": "r²SCAN", "surface_cells_of_wire_and_partner": [4, 3], "angle_between_their_shortest_lattice_vectors_deg": 30.0, "wire_strain_percent": 0, "partner_principal_strains_percent": [0.7, 0.7], "wire_thickness_A": 15.2, "partner_thickness_A": 10.2, "wire_atoms_in_a_full_layer": 12, "wire_atoms_added_at_the_interface": 0, "wires_outer_layers": [{"atoms": 12, "spacing_from_the_partners_first_layer_A": 2.18}], "pairs_across_the_interface": {"Rh-C": {"shortest_A": 2.6, "within_2.62_A": {"pairs_per_nm2": 4.0, "mean_A": 2.6}}, "Rh-Si": {"shortest_A": 2.37, "within_3.04_A": {"pairs_per_nm2": 24.0, "mean_A": 2.56}}}, "work_of_separation_J_m2": 4.39, "work_of_parting_one_layer_within_the_wire_J_m2": 3.78, "found_by": "learned potentials' searches over translations and the number of the wire's atoms, with the lowest forms relaxed in r²SCAN. The orientation and termination were chosen, and the interface was kept sharp."}, "in_the_perfect_crystal": [{"form": "in place of Rh", "r²SCAN": {"site_without_the_guest": {"neighbours": "12 Rh at a mean 2.69 Å", "Voronoi_volume_A3": 13.7}, "guest_to_neighbours_A": {"Rh": [2.73, 2.73, 2.73, 2.73, 2.73, 2.73, 2.73, 2.73, 2.73, 2.73, 2.73, 2.73]}, "guest_Voronoi_volume_A3": 14.4, "largest_move_of_the_host_A": 0.04, "guest_Bader_charge_e": 0.91, "guest_Hirshfeld_moment_muB": 0.0}, "PBEsol": {"guest_Hirshfeld_moment_muB": 0.0}, "RPBE": {"guest_Hirshfeld_moment_muB": 0.0}}], "at_the_interface": [{"form": "in place of Rh, 3.3 Å from the plane", "such_places_per_nm2": 11.99, "r²SCAN": {"site_without_the_guest": {"neighbours": "12 Rh at a mean 2.69 Å", "Voronoi_volume_A3": 13.8}, "guest_to_neighbours_A": {"Rh": [2.68, 2.69, 2.69, 2.71, 2.72, 2.74, 2.75, 2.76, 2.76, 2.78, 2.78, 2.85]}, "guest_Voronoi_volume_A3": 14.6, "largest_move_of_the_host_A": 0.13, "guest_Bader_charge_e": 0.9, "guest_Hirshfeld_moment_muB": 0.0, "segregation_energy_eV": -0.12}, "PBEsol": {"guest_Hirshfeld_moment_muB": 0.0}, "RPBE": {"guest_Hirshfeld_moment_muB": 0.0}}, {"form": "in place of Rh, 3.3 Å from the plane (the tightest site)", "such_places_per_nm2": 4.0, "r²SCAN": {"site_without_the_guest": {"neighbours": "12 Rh at a mean 2.68 Å", "Voronoi_volume_A3": 13.6}, "guest_to_neighbours_A": {"Rh": [2.72, 2.72, 2.72, 2.72, 2.72, 2.72, 2.73, 2.73, 2.73, 2.75, 2.75, 2.75]}, "guest_Voronoi_volume_A3": 14.4, "largest_move_of_the_host_A": 0.08, "guest_Bader_charge_e": 0.91, "guest_Hirshfeld_moment_muB": 0.0, "segregation_energy_eV": -0.02}}, {"form": "in place of Rh, 1.0 Å from the plane", "such_places_per_nm2": 4.0, "r²SCAN": {"site_without_the_guest": {"neighbours": "1 C at a mean 2.60 Å, 9 Rh at a mean 2.72 Å and 3 Si at a mean 2.76 Å", "Voronoi_volume_A3": 14.1}, "guest_to_neighbours_A": {"Rh": [2.64, 2.64, 2.64, 2.7, 2.7, 2.7, 2.76, 2.76, 2.76], "C": [2.89], "Si": [3.0, 3.0, 3.0]}, "guest_Voronoi_volume_A3": 14.8, "largest_move_of_the_host_A": 0.1, "guest_Bader_charge_e": 0.87, "guest_Hirshfeld_moment_muB": 0.0, "segregation_energy_eV": 0.01}}, {"form": "in place of Rh, 1.1 Å from the plane (the roomiest site)", "such_places_per_nm2": 11.99, "r²SCAN": {"site_without_the_guest": {"neighbours": "1 Si at a mean 2.37 Å and 9 Rh at a mean 2.68 Å", "Voronoi_volume_A3": 14.1}, "guest_to_neighbours_A": {"Rh": [2.64, 2.65, 2.65, 2.66, 2.69, 2.71, 2.71, 2.78, 2.79], "Si": [2.74, 3.3, 3.31], "C": [3.41, 3.42, 3.89, 4.12]}, "guest_Voronoi_volume_A3": 15.1, "largest_move_of_the_host_A": 0.35, "guest_Bader_charge_e": 0.74, "guest_Hirshfeld_moment_muB": 0.0, "segregation_energy_eV": 0.42}}], "lowest_form": {"segregation_energy_eV": {"r²SCAN": -0.12, "PBEsol": -0.12, "RPBE": -0.12}, "agreement": "The methods agree on the sign. In r²SCAN, PBEsol and RPBE the interface binds the guest. They span 0.00 eV, or 0% of the largest."}, "cohesion": {"method": "The cell is parted between its two materials by 13 Å of vacuum, with a dipole correction, and relaxed. The change in the work of separation is the guest's energy on the faces less that in its lowest form at the interface (Rice and Wang's measure), so a positive one strengthens it and a negative one embrittles it. This is ideal brittle parting, with no plasticity, and it matters only as far as the guest gathers there. r²SCAN relaxed 4 of the potential's forms on the faces. The two materials stay joined at the cell's second interface.", "lab_check": "This sort missed its lab check, of the sign of a guest's effect on adhesion. With the guest in the lowest form that counted on either face, r²SCAN (in some cases r²SCAN+rVV10) had the right sign in 12 of 13 cases where it lowers a measured adhesion, and in 6 of 11 where it raises one (3 of 11 before we found values on oxides' faces unsound, and stopped counting them). With the guest kept on the wire's face those were 9 of 13 and 9 of 11. Most of the measurements are loose, and a bare face can be far more reactive than a real one.", "doubts": ["Some of these results are doubtful; see the notes after them."], "with_the_guest_on_the_face_of_the_wire": {"form": "in place of Rh, 0.4 Å beyond the outermost plane of the face of Rh", "r²SCAN": {"site_without_the_guest": {"neighbours": "9 Rh at a mean 2.68 Å"}, "guest_off_that_site_A": 0.36, "guest_to_neighbours_A": {"Rh": [2.75, 2.75, 2.75, 2.75, 2.75, 2.75, 2.93, 2.93, 2.93]}, "largest_move_of_the_host_A": 0.05, "guest_Bader_charge_e": 0.62, "guest_Hirshfeld_moment_muB": 0.0, "change_in_work_function_eV": -0.11, "segregation_energy_eV": -1.39}, "PBEsol": {"guest_Hirshfeld_moment_muB": 0.0}, "RPBE": {"guest_Hirshfeld_moment_muB": 0.0}, "change_in_work_of_separation_eV_per_guest": {"r²SCAN": -1.27, "PBEsol": -1.39, "RPBE": -1.13}, "at_this_coverage": {"r²SCAN": {"J_m2": -0.27, "percent_of_the_clean_work": -6.2}}, "agreement": "The methods agree on the sign. In r²SCAN, PBEsol and RPBE it lowers the work of separation of the interface. They span 0.26 eV, or 19% of the largest."}, "with_the_guest_on_the_face_of_the_other_material": {"form": "added, 2.1 Å beyond the outermost plane of the face of SiC", "r²SCAN": {"guest_to_neighbours_A": {"Si": [2.69, 2.69, 2.69], "C": [2.78]}, "largest_move_of_the_host_A": 0.13, "guest_Bader_charge_e": 0.26, "guest_Hirshfeld_moment_muB": 0.4, "change_in_work_function_eV": -0.41}, "PBEsol": {"guest_Hirshfeld_moment_muB": 0.2}, "RPBE": {"guest_Hirshfeld_moment_muB": 0.24}, "at_this_coverage": {"r²SCAN": {"J_m2": -0.12, "percent_of_the_clean_work": -2.6}}}, "notes_on_the_results": {"doubts": ["In r²SCAN, PBEsol and RPBE, on the faces, the cell without the guest is magnetic, and the guest can change its moments.", "The clean Rh parts more easily within itself, so this isn't where the joint would break, and its own atoms may also gain by staying on the other face."]}}, "structure": {"about": "The lowest form at the interface, relaxed in r²SCAN, in Å, from the guest outwards. The interface is normal to z.", "cell": [[8.062, 4.654, 0.0], [-8.062, 4.654, 0.0], [0.0, 0.0, 25.422]], "atoms": "Sn 0.00 0.00 0.00; Rh -0.02 1.56 2.17; Rh 2.69 -0.03 -0.05; Rh 1.32 -2.35 -0.06; Rh 1.33 2.36 -0.11; Rh -1.42 -0.81 2.17; Rh -1.39 -2.36 -0.11; Rh -1.40 2.36 -0.07; Rh -2.75 -0.02 -0.06; Rh 1.33 0.78 -2.29; Rh -0.04 -1.56 -2.30; Rh -1.40 0.78 -2.28; Rh 1.34 -0.81 2.38; Rh 2.65 1.56 2.11; Rh -0.03 -3.09 2.10; Rh -2.70 1.56 2.11; Rh 2.64 -1.56 -2.26; Rh -0.04 3.09 -2.26; Rh -2.73 -1.56 -2.27; Si 0.37 0.82 4.35; Rh 4.00 -0.80 2.11; Rh 1.29 3.88 2.11; Rh 3.99 2.33 -0.06; Rh 4.00 -2.34 -0.10; Rh 4.00 0.77 -2.25; Rh 2.65 3.11 -2.27; Rh 1.31 -3.89 -2.25; Rh 1.31 -0.78 -4.46; Rh -4.06 0.77 -2.27; Rh -0.04 1.55 -4.46; Rh -4.07 -0.79 2.27; Rh -1.38 -0.78 -4.46; Si 0.37 -2.38 4.33; Si -2.23 -0.77 4.36; C 1.30 -0.78 4.88; C -1.39 0.78 5.04; Rh 5.36 0.00 -0.06; Rh -5.39 0.00 -0.06; Si -2.30 2.27 4.33; Si 3.15 -0.78 4.33; Rh 2.66 1.55 -4.48; Rh -0.04 -3.12 -4.47; Rh -2.73 1.55 -4.47; C 1.30 2.33 5.03; C -1.39 -2.33 5.03; Si 3.06 2.27 4.32; Si 0.46 3.87 4.32; Rh 5.35 1.53 2.10; Rh -5.38 1.53 2.11; Rh 5.33 -1.55 -2.27; Rh 3.99 -0.77 -4.46; Rh 2.65 -3.11 -4.46; Rh 1.31 3.87 -4.46; Rh -4.07 -0.78 -4.46; C -4.08 -0.78 4.88; C 3.99 0.77 5.02; C 1.30 -3.88 5.02; Si -5.00 0.82 4.32; Rh -0.04 0.00 -6.66; C 3.99 -2.33 5.02; Si 1.30 -0.78 6.84; Si -1.39 0.77 6.90; Rh 6.68 -0.78 2.25; Rh 6.69 0.76 -2.27; Rh 5.34 1.55 -4.46; Rh 1.31 2.32 -6.64; Rh -1.38 -2.33 -6.64; Rh 2.65 -0.01 -6.67; Rh 1.31 -2.33 -6.67; Rh -1.38 2.32 -6.66; Rh -2.72 0.00 -6.67; Si 5.75 0.82 4.32; Si 1.30 2.32 6.89; Si -1.39 -2.33 6.89; C -0.48 -0.78 7.49; C 2.19 0.76 7.49; C -0.49 2.33 7.49; Si 3.99 0.77 6.88; Si -4.07 -0.78 6.84; Si 1.30 -3.88 6.89; Rh 8.02 -0.02 -0.06; Rh 6.68 -0.78 -4.46; Rh 3.99 -2.33 -6.63; Rh 3.99 2.32 -6.66; C 2.19 -2.32 7.49; C -3.18 0.76 7.49; Si 3.99 -2.33 6.89; C 6.68 -0.78 4.87; C -0.49 -3.89 7.49; C -3.18 -2.32 7.49; Rh 5.34 0.00 -6.66; Rh -5.41 -0.01 -6.66; Rh 1.30 0.78 -8.83; Rh -0.05 -1.57 -8.83; C 4.90 -0.78 7.49; Rh -1.38 0.77 -8.89; Rh 2.66 -1.56 -8.83; Rh -0.02 3.10 -8.83; Rh -2.71 -1.56 -8.83; Si -0.48 -0.78 9.38; C -5.85 -0.78 7.49; Si 6.68 -0.78 6.84; Si 2.19 0.76 9.38; Si -0.49 2.33 9.38; Rh 2.64 3.09 -8.83; Rh -4.07 0.78 -8.83; Rh 3.99 0.77 -8.89; Rh 1.31 -3.88 -8.89; Si 2.19 -2.33 9.38; Si -3.18 0.76 9.38; C 0.40 0.78 9.99; Si -0.49 -3.89 9.38; Si -3.18 -2.33 9.38; C 0.40 -2.34 9.99; C -2.27 -0.78 9.99; Rh 5.33 -1.57 -8.83; Rh 8.03 0.00 -6.66; C 3.11 -0.78 9.99; C -2.29 2.31 9.99; Si 4.89 -0.78 9.38; C 3.09 2.31 9.99; C 0.42 3.87 9.99; Rh 1.30 -0.78 -10.97; Si -5.85 -0.78 9.38; Rh 6.68 0.78 -8.83; Rh -0.04 1.53 -11.04; Rh -1.39 -0.77 -11.04; C -4.97 0.78 9.99; Rh 2.66 1.55 -11.04; Rh -0.02 -3.11 -11.04; Rh -2.71 1.55 -11.04; C 5.78 0.78 9.99; Rh -4.07 -0.78 -10.97; Rh 3.98 -0.77 -11.04; Rh 2.64 -3.12 -11.04; Rh 1.30 3.88 -11.04; Si 0.41 0.77 11.90; Si 0.41 -2.33 11.90; Si -2.28 -0.78 11.90; Si 3.09 -0.78 11.90; Si -2.28 2.33 11.90; Rh 5.33 1.53 -11.04; C 1.30 -0.78 12.39; Si 3.10 2.33 11.90; Si 0.40 3.87 11.90; C -1.38 0.77 12.52; C 1.30 2.32 12.54; C -1.38 -2.33 12.54; Rh 6.68 -0.78 -10.97; Si -4.96 0.77 11.90; C -4.07 -0.78 12.39; C 3.99 0.77 12.52; C 1.30 -3.89 12.52; Si 5.79 0.77 11.90; C 3.99 -2.33 12.54; C 6.68 -0.78 12.39"}, "run_times": ["relaxations with the learned potential PET-MAD, which propose the guest's sites, 3 runs (108 to 156 atoms): 141 to 240 s each on 16 vCPUs (AMD EPYC).", "r²SCAN relaxation, 10 runs (108 to 156 atoms): 100 to 861 s each on 8 vCPUs (AMD EPYC, Intel Xeon).", "r²SCAN single point, with a search for lower electronic states, in the DFT code, 3 runs (108 to 156 atoms): 31 to 193 s each on one H200.", "PBEsol stresses of the perfect crystal, for its lattice, in the DFT code (1 atoms): 6 s on 16 vCPUs (AMD EPYC).", "PBEsol single point, with a search for lower electronic states, in the DFT code (108 atoms): 95 s on 16 vCPUs (Intel Xeon).", "PBEsol single point, with a search for lower electronic states, in the DFT code, 3 runs (108 to 156 atoms): 22 to 37 s each on one H200.", "RPBE stresses of the perfect crystal, for its lattice, in the DFT code (1 atoms): 5 s on 16 vCPUs (AMD EPYC).", "RPBE single point, with a search for lower electronic states, in the DFT code (108 atoms): 342 s on 16 vCPUs (Intel Xeon).", "RPBE single point, with a search for lower electronic states, in the DFT code, 3 runs (108 to 156 atoms): 19 to 42 s each on one H200.", "r²SCAN single point, with a search for lower electronic states, in the DFT code, 5 runs (156 atoms): 759 to 1,150 s each on 16 vCPUs (AMD EPYC, Intel Xeon).", "PBEsol single point, with a search for lower electronic states, in the DFT code, 4 runs (156 to 157 atoms): 24 to 69 s each on one H100.", "RPBE single point, with a search for lower electronic states, in the DFT code, 4 runs (156 to 157 atoms): 33 to 86 s each on one H100.", "r²SCAN relaxation (156 atoms): 37 s on one H200.", "r²SCAN relaxation, 5 runs (156 to 157 atoms): 30 to 41 s each on one H100.", "r²SCAN relaxation (156 atoms): 1,413 s on 16 vCPUs (Intel Xeon 6975P-C).", "r²SCAN single point, with a search for lower electronic states, in the DFT code, 4 runs (156 to 157 atoms): 63 to 168 s each on one H100."]}